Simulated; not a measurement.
{"formula": "Pb3O4", "space_group": "P4_2/mbc", "property": "relaxed structure and ground state", "method": {"name": "B3LYP", "program": "dft", "in_general": "The crystal is relaxed with density functional theory in a plane-wave PAW code, using B3LYP, a hybrid functional that was fitted to molecules, with a fifth of exact exchange, with spin. DFT starts from a learned potential's guess (PET-MAD or PET-OMat) where that lies near the starting structure, and from the starting structure too where the guess goes far. A few collinear magnetic orders are tried wherever a moment survives, and the relaxation keeps the starting symmetry unless such an order lowers it. All this is at 0 K, for perfectly ordered crystals, without zero-point energy, spin–orbit coupling, a Hubbard U or long-range dispersion forces. Here r²SCAN relaxes each crystal first and searches its magnetic orders. B3LYP then relaxes it again on a coarser k-mesh, and its energy is corrected to the usual mesh by the change that r²SCAN shows between the two. In HSE06, where we tested it, that leaves an error of about 2 meV per atom in an insulator, and up to 20 in a metal. Where both functionals give a crystal no moments and a gap of over 0.15 eV, and r²SCAN shows that the coarser mesh displaces its structure, that is corrected in the same way.", "caveats": ["Spin–orbit coupling, which is left out, may narrow this gap. In our tests on 186 insulators with lead, pooled over methods from PBE and r²SCAN to hybrids and G₀W₀, it took 0.3 eV off the gap in the median, and up to 1.4."]}, "values": {"volume_Å3_per_atom": 19.89, "density_g_per_cm3": 8.18, "formation_energy_eV_per_atom": -1.094, "band_gap_eV": 2.44, "least_direct_gap_eV": 2.48, "magnetic_order": "none"}, "structure": {"cell": {"a": 9.101, "c": 6.724}, "sites": [["Pb", "4d", 0, 0.5, 0.25], ["Pb", "8h", 0.1493, 0.1693, 0], ["O", "8g", 0.3314, 0.8314, 0.25], ["O", "8h", 0.0966, 0.6274, 0]], "relaxed_in": "B3LYP", "starting_structure": "a measured one from the Crystallography Open Database", "before_relaxation": {"space_group": "P4_2/mbc", "cell": {"a": 8.811, "c": 6.563}, "sites": [["Pb", "4d", 0, 0.5, 0.25], ["Pb", "8h", 0.14, 0.163, 0], ["O", "8g", 0.329, 0.829, 0.25], ["O", "8h", 0.096, 0.637, 0]]}}, "measured": ["Measured at 293 K: a = 8.811 Å and c = 6.563 Å (Gavarri and Weigel, Journal of Solid State Chemistry, 1975; COD 9012124). The relaxed volume is 9.3% larger. In the measured cell, the relaxed fractional coordinates put every atom within 0.10 Å of its measured place."], "notes_on_the_results": {"notes": ["Relaxed Pb₃O₄: space group P4_2/mbc, 28 atoms in the primitive cell, 19.89 Å³ per atom, 8.18 g/cm³", "Neighbours: Pb1 has 6 O (2 at 2.17 and 4 at 2.22 Å) [PbO₆ octahedron, angles 82 to 99°]. Pb2 has 4 O (2 at 2.24, 1 at 2.34 and 1 at 2.90 Å) [PbO₃ trigonal pyramid]. O1 has 3 Pb (1 at 2.17 and 2 at 2.24 Å). O2 has 4 Pb (2 at 2.22, 1 at 2.34 and 1 at 2.90 Å). The shortest Pb–Pb distance is 3.36 Å.", "Formation energy: −1.094 eV per atom, from fcc Pb (space group Fm-3m) and O₂ molecules.", "Magnetism: no moments.", "r²SCAN had relaxed the crystal to 18.76 Å³ per atom.", "Band gap (B3LYP): 2.44 eV, indirect, from M to Γ. The least direct gap is 2.48 eV, at Γ. Spin–orbit coupling, which is left out, may narrow this gap. In our tests on 186 insulators with lead, pooled over methods from PBE and r²SCAN to hybrids and G₀W₀, it took 0.3 eV off the gap in the median, and up to 1.4. On this structure r²SCAN's gap is 1.47 eV, and its least direct gap is 1.53 eV."]}, "run_times": {"this_calculation": ["r²SCAN single point, 4 runs (28 atoms): from 12 s (3×3×3 k-mesh) to 48 s (16 k-points, spin-polarised) on 4 vCPUs, summing to 99 s.", "r²SCAN relaxation (28 atoms, 16 k-points, 5 steps): 46 s on 4 vCPUs (Intel Xeon Platinum 8375C).", "B3LYP relaxation (28 atoms, 3×3×3 k-mesh, 6 steps): 99 s on 16 vCPUs (AMD EPYC).", "r²SCAN single point with band energies (28 atoms, 16 k-points, bands at 28 k-points): 7 s on 16 vCPUs (AMD EPYC).", "r²SCAN single point with band energies (28 atoms, 16 k-points, bands at 6 k-points): 14 s on 4 vCPUs (AMD EPYC).", "B3LYP single point with band energies (28 atoms, 36 k-points, bands at 1 k-point): 1.8 min on 32 vCPUs (AMD EPYC).", "Together these used 96 vCPU-minutes."]}}